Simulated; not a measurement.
{"formula": "Ba3SeF3", "space_group": "R-3", "property": "orbital make-up of the electronic states", "method": {"name": "r²SCAN+rVV10, with Löwdin's projections of the states", "program": "our DFT code", "known_error": "In our tests on 61 crystals, our DFT code and VASP agreed within 0.05 eV on a centre and 1 point on a share nine times in ten, but another choice of orbitals often changes a share by 10 to 60% of itself, and typically moves a centre by 0.1 eV, or by 0.3 for an early metal's d and 0.7 for a metal's p."}, "notes": ["Our DFT code projects the states on free atoms' orbitals, made orthogonal by Löwdin's method, and our own script averages over energy, so counts and shares are approximate.", "A shell's centre is the mean energy of the middle 80% of its filled states, over all its element's atoms, and its marks are the means around their 10% and 90% points. Its count includes its share of the bonds, so a formally empty shell has one too.", "What a shell has below the lowest energy that is counted, as in the 2s bands of N, O and F, is left out, so its count can be short.", "Energies are from the valence-band top, and states are counted down to −12 eV, or −17 for Ba 5p. A shell may have gaps between its marks, so its centre is a mean and needn't be a level. Weight in a distant band can pull a mark far out, and the centre too.", "The shares of the highest filled and the lowest empty state are means over any states that are degenerate with them. Those within 0.3 eV can differ, since a flatter band nearby can outweigh that state.", "The empty d shell of Ba is projected on for the shares, and not for the counts.", "The d shell of Ba is wide enough to take in part of the neighbours' states, so its weight in the filled states can be too high.", "These states are calculated without spin–orbit coupling, which would split Ba 5p and Se 4p."], "caution": "Some of these results are doubtful; see the notes after them.", "values": {"filled_shells": {"Ba 5p": {"electrons_per_atom": 6.0, "centre_eV": -14.55, "lower_mark_eV": -14.9, "upper_mark_eV": -13.8}, "Se 4p": {"electrons_per_atom": 5.4, "centre_eV": -3.47, "lower_mark_eV": -3.7, "upper_mark_eV": -3.2}, "F 2p": {"electrons_per_atom": 5.7, "centre_eV": -7.07, "lower_mark_eV": -7.3, "upper_mark_eV": -6.8}}, "shares_within_0.3_eV_of_the_valence_band_top_percent": {"Ba 5d": 50, "F 2p": 2, "Se 4p": 1, "the rest": 46}, "shares_within_0.3_eV_of_the_conduction_band_bottom_percent": {"Ba 5d": 82, "F 2p": 6, "Se 4p": 1, "the rest": 11}, "shares_of_the_highest_filled_state_percent": {"Ba 5d": 56, "F 2p": 3, "Se 4p": 1, "the rest": 40}, "shares_of_the_lowest_empty_state_percent": {"Ba 5d": 87, "F 2p": 7, "the rest": 6}}, "structure": {"cell": {"a": 7.73, "c": 22.329}, "sites": [["Ba", "18f", 0.0003, 0.3293, 0.088], ["Se", "6c", 0, 0, 0.3333], ["F", "18f", 0.0019, 0.6678, 0.4604]], "relaxed_in": "r²SCAN+rVV10", "starting_structure": "a calculated one from the Alexandria database"}, "ground_state": {"method": "r²SCAN+rVV10", "program": "our DFT code", "energy_above_hull_meV_per_atom": 65, "magnetic_order": "none"}, "notes_on_the_results": {"notes": ["The highest energy at which Ba 5p holds most of the states is −14.34 eV, and the next band begins 1.25 eV above that.", "The rest of the states lies in shells that aren't named, such as most elements' outer s, or in no orbital, as between the atoms. At the valence-band top it is so large that the named shells are a poor description. Most metals' empty p shells aren't projected on, so their neighbours' counts and shares take in part of that weight.", "The remaining notes are on the crystal's structure and ground state.", "In r²SCAN+rVV10, a gap as narrow as this crystal's is often half the real one, or less."]}, "run_times": {"this_property": ["Our DFT code, r²SCAN+rVV10 single point with density of states, 2 runs (14 atoms, 5×5×5 k-mesh, 9×9×9 k-mesh for the density of states): 33 to 37 s each on 16 vCPUs (AMD EPYC).", "Of these, the runs added for the analysis of the shells (methods run: r²SCAN+rVV10) used 8.8 vCPU-minutes.", "Of these, the runs added for the analysis of the band edges (methods run: r²SCAN+rVV10) used 9.9 vCPU-minutes.", "A calculation may also rest on runs that weren't added for it."]}}